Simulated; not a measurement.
{"formula": "MnFe4IrSi2", "space_group": "P-4m2", "property": "Mössbauer parameters", "of": {"nucleus": "193Ir"}, "method": {"name": "r²SCAN", "program": "dft", "known_error": "These runs use the DFT code's usual PAW data, as the ground state did."}, "notes": ["The hyperfine field rests on the calculated magnetic order, leaves out its orbital and dipolar parts, which can be as large, and isn't given as a value. It has hardly been tested at this nucleus, and may be several times off.", "Spin–orbit coupling is left out, which can move the gradients at and beside Ir. In our tests it moved some heavy elements' by next to nothing, and Bi's in Bi₂Se₃ by over half.", "The gradients are those of the magnetic state, whose order, uneven filling of the orbitals or slight distortion can give a site a gradient or an asymmetry that the structure's symmetry forbids.", "The remaining notes are on the crystal's structure and ground state.", "r²SCAN puts the magnetic metals Cr, Fe and Co too low in energy beside many of their compounds, so one that has been made can seem unstable, most of all where that element is among its competing phases.", "r²SCAN can give a metal moments that are too large, or that the real one lacks, and can choose the wrong order."], "values": {"sites": {"Ir": {"isomer_shift_mm_per_s": 0.21, "quadrupole_splitting_mm_per_s": -0.3, "Vzz_1e21_V_per_m2": -1.92, "asymmetry": 0, "Vzz_axis": "along c", "contact_hyperfine_field_T": null}}}, "structure": {"cell": {"a": 4.098, "c": 5.634}, "sites": [["Mn", "1a", 0, 0, 0], ["Fe", "1b", 0.5, 0.5, 0], ["Fe", "1d", 0, 0, 0.5], ["Fe", "2g", 0, 0.5, 0.2376], ["Ir", "1c", 0.5, 0.5, 0.5], ["Si", "2g", 0, 0.5, 0.7531]], "relaxed_in": "r²SCAN", "starting_structure": "a calculated one from the Open Quantum Materials Database"}, "ground_state": {"method": "r²SCAN", "program": "dft", "energy_above_hull_meV_per_atom": 100, "magnetic_order": "ferromagnetic"}, "notes_on_the_results": {"notes": ["The parameters are for atoms at rest. Velocities are for the γ ray of 73 keV. The splitting has the sign of eQVzz, for the ground level's tabulated quadrupole moment Q of +751 mb (Stone, IAEA, INDC(NDS)-0833, 2021).", "At Ir, a coarser mesh of k-points changes the quadrupole splitting by 0.02 mm/s.", "At Ir the calculation gives a contact hyperfine field of −60.8 T, counted as positive along the crystal's net spin moment.", "By Löwdin's projections in the DFT code, Ir's d orbitals hold 8.17 electrons, and dxy + dx²−y² − (dxz + dyz)/2 − dz² is +0.03, with z along the axis of Vzz. These counts move charge from anions to cations, so they compare only between sites with like neighbours, and to about 0.03 electron. A positive imbalance makes Vzz more positive, but uneven p orbitals, which aren't counted, often outweigh it.", "The isomer shift is against Ir metal, from the density at the nucleus by a straight line that is fitted to the measured shifts of 7 sites. So few sites make the known error itself unsure, and five of them are complex ions, which we calculated in salts of our own choice."]}, "run_times": {"this_property": ["r²SCAN single point with electric field gradients (8 atoms, 3,920 k-points, spin-polarised): 5.6 min on 4 vCPUs (Intel Xeon).", "r²SCAN single point with electric field gradients on a coarser k-mesh as a check (8 atoms, 1,936 k-points, spin-polarised): 3.1 min on 4 vCPUs (Intel Xeon).", "r²SCAN single point (8 atoms, 864 k-points, spin-polarised): 66 s on 4 vCPUs (AMD EPYC).", "Together these used 39 vCPU-minutes."]}}